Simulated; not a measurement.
{"formula": "LaCu3Cr4O12", "space_group": "Im-3", "property": "electric field gradients and quadrupole couplings", "method": {"name": "r²SCAN+U (U = 3 eV on Cu and 1 eV on Cr)", "program": "dft", "known_error": "In our tests on 74 crystals, none a known magnet or with a U, 83 quadrupole couplings lay typically 10% from the measured ones, but small ones can be far off, and in four salts with nearly degenerate d orbitals Fe's Mössbauer splittings were mostly 1.6 to 3 times too large."}, "notes": ["The gradients are for atoms at rest. Vzz is the tensor's principal value of largest size. A coupling is the size of eQVzz/h, for the isotope's tabulated quadrupole moment Q (Stone, IAEA, INDC(NDS)-0833, 2021).", "The gradients are those of the magnetic state, whose order, uneven filling of the orbitals or slight distortion can give a site a gradient or an asymmetry that the structure's symmetry forbids. Where it makes a site's atoms differ, the largest is given. An NQR line leaves out the hyperfine field of that order, which would split it.", "The remaining notes are on the crystal's structure and ground state.", "In our tests on oxides, the gap in r²SCAN with a U missed measured ones by 0.5 eV on average, and was about as often too wide as too narrow.", "r²SCAN+U can choose the wrong magnetic order, or give one to a crystal that really has none."], "caution": "The crystal's structure or ground state is in some doubt; see the notes after the results.", "values": {"sites": {"La": {"Vzz_1e21_V_per_m2": 0.0}, "Cu": {"Vzz_1e21_V_per_m2": -12.0, "asymmetry": 0.18, "Vzz_axis": "along ⟨100⟩", "isotope": "63Cu", "quadrupole_coupling_size_MHz": 63.7, "highest_NQR_line_MHz": 32.0}, "Cr": {"Vzz_1e21_V_per_m2": -0.96, "asymmetry": 0.0, "isotope": "53Cr", "quadrupole_coupling_size_MHz": 3.47, "highest_NQR_line_MHz": 1.74}, "O": {"Vzz_1e21_V_per_m2": -8.87, "asymmetry": 0.63, "isotope": "17O", "quadrupole_coupling_size_MHz": 5.49, "highest_NQR_line_MHz": 1.54}}}, "structure": {"cell": {"a": 7.32}, "sites": [["La", "2a", 0, 0, 0], ["Cu", "6b", 0, 0.5, 0.5], ["Cr", "8c", 0.25, 0.25, 0.25], ["O", "24g", 0, 0.174, 0.3099]], "relaxed_in": "r²SCAN+U (U = 3 eV on Cu and 1 eV on Cr)", "starting_structure": "a calculated one from the Open Quantum Materials Database"}, "ground_state": {"method": "r²SCAN+U", "program": "dft", "energy_above_hull_meV_per_atom": 19, "magnetic_order": "antiferromagnetic"}, "notes_on_the_results": {"notes": ["By Löwdin's projections, Cu's d orbitals hold 9.26 electrons, and dxy + dx²−y² − (dxz + dyz)/2 − dz² is −0.65, with z along the axis of Vzz. These counts move charge from anions to cations, so they compare only between sites with like neighbours, and to about 0.03 electron. A positive imbalance makes Vzz more positive, but uneven p orbitals, which aren't counted, often outweigh it.", "The remaining notes are on the crystal's structure and ground state.", "The electrons with a U may settle in several states, and this is the lowest that a search found in this cell."]}, "run_times": {"this_property": ["r²SCAN+U single point with electric field gradients (40 atoms, 5×5×5 k-mesh, spin-polarised): 21 s on 16 vCPUs (AMD EPYC).", "r²SCAN+U single point (40 atoms, 5×5×5 k-mesh, spin-polarised): 27 s on 16 vCPUs (AMD EPYC).", "Together these used 13 vCPU-minutes."]}}